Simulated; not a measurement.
{"formula": "(NH3OH)C3H2O2N9", "space_group": "P1", "property": "refractive index and optical absorption", "method": {"name": "r²SCAN+rVV10 by independent particles, moved to HSE06's gap, without excitons, local fields, phonons or spin–orbit coupling", "program": "dft", "known_error": "In our tests on three crystals of molecules or rare-gas atoms the refractive index was 6 to 9% too high, partly because their relaxed cells are denser than the measured ones."}, "notes": ["Local fields, which are strong in a molecule or a molecular ion, would lower the index most along its bonds, and can halve the birefringence, though they hardly changed a carbonate's.", "The onsets rest on HSE06's gap, which is too narrow in such crystals, and leave out excitons, which lower a real edge and so take back much of that error, or reverse it. In our two tests, that gap lay 0.3 and 0.4 eV above the measured edge of absorption.", "Coordinates of k are in the reciprocal axes of the conventional cell."], "caution": "The crystal's structure or ground state is in some doubt; see the notes after the results.", "values": {"refractive_index_at_long_wavelengths": 1.95, "electronic_permittivity": 3.8, "refractive_index_at_589_nm": 2.14, "refractive_index_at_589_nm_by_polarisation": {"at 41° from a": 1.52, "at 52° from a": 2.07, "at 45° from b": 2.66}, "birefringence_at_long_wavelengths": 0.825, "birefringence_at_589_nm": 1.137, "abbe_number": null, "onset_of_direct_absorption_at_1_per_μm_eV": 2.43, "onset_above_band_gap_eV": 0.32, "onset_of_direct_absorption_at_10_per_μm_eV": 2.51, "direct_absorption_at_589_nm_per_μm": 0, "efficiency_of_an_ideal_solar_cell_0.5_μm_thick_by_direct_absorption_percent": 9.0}, "structure": {"cell": {"a": 3.946, "b": 6.889, "c": 7.733, "alpha": 78.14, "beta": 78.09, "gamma": 80.63}, "sites": [["C", "1a", 0, 0, 0], ["C", "1a", 0.125, 0.4405, 0.6806], ["C", "1a", 0.7435, 0.3743, 0.9254], ["H", "1a", 0.3002, 0.7335, 0.9759], ["H", "1a", 0.5504, 0.0633, 0.5801], ["H", "1a", 0.6631, 0.9814, 0.3828], ["H", "1a", 0.8398, 0.8516, 0.5638], ["H", "1a", 0.9357, 0.2449, 0.4027], ["H", "1a", 0.9607, 0.7292, 0.1631], ["O", "1a", 0.0339, 0.1053, 0.4488], ["O", "1a", 0.3823, 0.7138, 0.4137], ["O", "1a", 0.8034, 0.4882, 0.3273], ["N", "1a", 0.0254, 0.2915, 0.8174], ["N", "1a", 0.0969, 0.8078, 0.052], ["N", "1a", 0.1686, 0.0986, 0.8484], ["N", "1a", 0.4095, 0.3938, 0.5588], ["N", "1a", 0.5246, 0.5387, 0.4323], ["N", "1a", 0.5912, 0.2672, 0.0787], ["N", "1a", 0.6672, 0.5664, 0.8575], ["N", "1a", 0.7181, 0.0835, 0.1182], ["N", "1a", 0.7508, 0.9935, 0.4971], ["N", "1a", 0.9019, 0.608, 0.7065]], "relaxed_in": "r²SCAN+rVV10", "starting_structure": "a measured one from the Crystallography Open Database"}, "ground_state": {"method": "r²SCAN+rVV10", "program": "dft", "energy_above_hull_meV_per_atom": 481, "magnetic_order": "none"}, "notes_on_the_results": {"notes": ["Every transition is moved up by 0.79 eV, which makes the least direct gap 2.43 eV, as in HSE06. The band gap in HSE06 is 2.11 eV, and without phonons nothing is absorbed between the two.", "The transition across r²SCAN+rVV10's least direct gap, at the zone-boundary point k = (0.5, 0.5, 0.5), is weak: its Kane energy 2|p|²/m is 0.04 eV, as a mean over polarisations. The first transition at that point whose mean Kane energy is 1 eV or more lies 1.21 eV higher. But absorption is strong just above that gap, so the transition across the least direct gap doesn't describe the edge.", "The polarisations' onsets lie close together: their spread, from where one reaches 1 per μm to where all do, is 0.07 eV.", "Up to 9 eV, the mean ε₂, smoothed by 0.1 eV, has 7 peaks, of which the lowest in energy and the most prominent are 1.6 at 2.6 eV, 5.1 at 3.3 eV, 3.6 at 5.4 eV and 1.8 at 7.5 eV.", "The mean index rises by 0.2507 from 656 to 486 nm, for an Abbe number of 4.5, which doesn't count, since the crystal absorbs at or near those wavelengths.", "Sunlight (AM1.5G) offers 12.4 mA/cm² above the band gap of 2.11 eV, of which a film 500 nm thick on a mirror, with no reflection at its front, absorbs 5.5 by direct transitions. With only the radiative loss of a perfect absorber with that gap, a film's efficiency would be 9.0%. With so indirect a gap a real film also absorbs with a phonon's help, as silicon does, and could be far more efficient.", "The remaining notes are on the crystal's structure and ground state.", "In our tests on crystals of molecules, so narrow a gap in r²SCAN+rVV10 was typically 25 to 40% narrower than HSE06's, which may itself be too narrow."]}, "run_times": {"this_property": ["HSE06 single point with band energies (22 atoms, 84 k-points, bands at 6 k-points): 26 s on 16 vCPUs (AMD EPYC).", "r²SCAN+rVV10 single point with independent-particle optics (22 atoms, 84 k-points, 94 bands, k·p interpolation between the k-points): 17 s on 16 vCPUs (AMD EPYC).", "r²SCAN+rVV10 single point with independent-particle optics (22 atoms, 84 k-points, 1 k-point for the optics, 29 empty bands): 22 s on 16 vCPUs (AMD EPYC).", "Together these used 17 vCPU-minutes."]}}